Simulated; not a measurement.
{"formula": "Sr6GaAl2", "space_group": "Immm", "property": "magnetic moments under pressure", "method": {"name": "r²SCAN, from cells of slightly less and more volume with the shape and atoms relaxed, at 0 K", "program": "dft", "known_error": "In our tests of r²SCAN on three strongly magnetic metals, the net moment's fall with pressure was within 12% of the measured one in two of them, but three times too small in YFe₂, and in 29 crystals whose d ln m/d ln V was 1 or more, another meta-GGA found no magnetic order in half, and typically differed by a factor of two in the rest."}, "caution": "Some of these results are doubtful; see the notes after them.", "values": {"log_moment_slope_with_log_volume": null, "hydrostatic_bulk_modulus_GPa": null}, "structure": {"cell": {"a": 11.056, "b": 10.932, "c": 11.435}, "sites": [["Sr", "8l", 0, 0.195, 0.2524], ["Sr", "8m", 0.29, 0, 0.3308], ["Sr", "8n", 0.2615, 0.1755, 0], ["Ga", "2a", 0, 0, 0], ["Ga", "2c", 0.5, 0.5, 0], ["Al", "4g", 0, 0.3678, 0], ["Al", "4j", 0.5, 0, 0.1132]], "relaxed_in": "r²SCAN", "starting_structure": "a calculated one from the Alexandria database"}, "ground_state": {"method": "r²SCAN", "program": "dft", "energy_above_hull_meV_per_atom": 86, "magnetic_order": "ferromagnetic", "kind_of_order_is_decided_in_this_method": false}, "notes_on_the_results": {"notes": ["Under pressure the cell's shape doesn't follow smoothly, so the numbers that follow may be far off, and don't count as results. With 2% less and more volume (steps of 0.02 in ln V), and the shape and atoms relaxed, in the same magnetic order, the pressure changes by +0.44 and −0.36 GPa, which is a bulk modulus of 20.0 GPa. Each 1% of volume changes a by 0.34%, b by 0.41% and c by 0.25%. The integral of the spin density's size, which is 0.26 μB per atom, changes by −2.05% when squeezed and by −1.41% when stretched. Those make no single slope, as where the spin state changes. The squeezed side alone gives a d ln m/d ln V of 1.02 and the stretched side −0.70, and neither counts as a result.", "Its elastic constants didn't settle whether the structure is mechanically stable, and these results are for it with its symmetry kept.", "The remaining notes are on the crystal's structure and ground state.", "The crystal's relaxation moved far from the starting structure.", "DFT often gives a metal weak moments that the real one lacks, so this one's may not be real."]}, "run_times": {"this_property": ["r²SCAN relaxation in a fixed cell, 8 runs (18 atoms, 5×5×5 k-mesh, spin-polarised): from 57 s (3 steps) to 3.5 min (4 steps) on 16 vCPUs, summing to 14 min."]}}